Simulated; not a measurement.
{"property": "XPS core-level shifts at a defect", "host": "bulk hexagonal BN", "formula": "BN", "space_group": "P6_3/mmc", "defect": "C on a site of N", "symbol": "C_N(+1)", "charge": 1, "series": ["Core-level shifts of the host's atoms around a guest on a site of N in bulk hexagonal BN"], "method": "Every value is calculated by DFT, and not measured, in the plane-wave PAW program VASP 6.6.1. The cell has 168 sites, on the measured lattice (Wyckoff, Crystal Structures, volume 1, 1963), with one mean-value k-point, a cutoff of 410 eV and the PAW files B_GW, C and N. The start is the lowest state of this charge in an earlier search of many sites, shapes and spins, in r²SCAN and HSE06. Its relaxation is in the meta-GGA r²SCAN, as a closed shell. That state's bonds, charges and core levels are used to choose at most three atoms, within 5.5 Å of the defect. On that structure, r²SCAN, the screened hybrid HSE06 and the GGA PBEsol give each one's binding energy as the difference of two total energies (ΔSCF), without and with a whole core hole. Its electron leaves the cell, the valence electrons relax, and the atoms and the other core electrons are held. The hole has no spin, and there is no spin–orbit coupling. Such an energy holds a constant of the PAW file, so only its shift is given, from a reference in the same supercell. Our own code aligns each cell with the perfect one by its far atoms' core levels, and takes out the potential of a charged defect's images, as Kumagai and Oba's point charges (Phys. Rev. B 89, 195205) in the crystal's calculated static permittivity. Bader charges are from critic2, with the smooth valence density summed in the whole density's basins, so they can differ from all-electron ones. The warm-ups start from neutral atoms' density, which in a charged cell draws a harmless warning from VASP's mixer (BRMIX).", "definitions": "A positive shift is to a higher binding energy. It's that between two peaks of one sample, with one Fermi level, in the limit of few defects. A defect that moves the Fermi level also moves all the peaks together, which isn't counted. A charged defect's own potential is counted, with no screening by free carriers or by a nearby defect of the other sign. The initial-state part is from the Kohn–Sham core level in the ground state, and the screening part is the rest, which is negative where the electrons screen the hole better than at the reference. The final state is the one that an SCF with a closed shell reached, and there are no satellites, widths or intensities. Few atoms lie beside a dilute defect, so a shift doesn't show that its peak could be seen. A small v is a vacancy.", "lab_check": "This method missed its lab check, whose mark was a mean miss of 25%. On 36 shifts of a host's atom with one or two known bonds changed, r²SCAN's mean miss was 0.63 eV, or 56% of the measured shifts' mean size (59% in HSE06 and 52% in PBEsol). Of the 34 that were measured at 0.3 eV or more, it gave 33 the right sign and 1 almost no shift, but it gave the smaller shift of Si–H in silicon the wrong sign. All are lines of O, C, Si, Ge or As, so no metal's line was checked, and none was measured at a lone defect in a bulk crystal. They are of the same bond at a surface, at an interface or in a film, where its strain, screening and charge differ. Our shift was too large in 13 of the 14 where our defect was charged (mostly O–H), and too small in 15 of the 22 where it was neutral. On 6 shifts between two forms of a guest, mostly in heavily doped or implanted samples, r²SCAN's mean miss was 2.55 eV (89%), with every sign right. Most of that miss is from two shifts in SiO₂ between forms of opposite charge, which it made about 2.5 times too large.", "known_error": "In our tests in r²SCAN, a cell about twice as large moved 35 shifts at 16 charged defects by a mean 0.02 eV (1.5% of their mean size) and at most 0.08, and 12 shifts at 6 neutral ones by a mean 0.04 eV (6%) and at most 0.15, at a deep defect in silicon. A cutoff of 600 eV with harder PAW files for the light elements moved 20 shifts by a mean 0.01 eV (0.7%). Like atoms' core levels in the perfect cells differ by up to 0.04 eV, and mostly by under 0.01, so a shift of under 0.1 eV means little. Searching 61 defects again, with three times the random moves, found a lower state at 7 of their 183 stable charges (4%).", "notes": ["In our test on one pair of gas molecules, the frozen core of this PAW file for B made the B 1s shift 7% larger than all-electron ΔSCF's in PySCF."], "lines": [{"line": "C 1s", "atom": "C1", "which": "the defect's own C", "neighbours_in_r²SCAN": "3 B at 1.53 Å", "Bader_charge_in_r²SCAN_e": -1.85, "against": "the line of C_N(-1) in the same crystal", "no_value": {"r²SCAN": "With the core hole, a level was partly filled."}}, {"line": "B 1s", "atom": "B3", "which": "the B whose bonds the defect changes most, or one of several such, which is on or near a site of its own, 1.5 Å from the nearest part of the defect", "neighbours_in_r²SCAN": "2 N at 1.43 Å and 1 C at 1.53 Å", "Bader_charge_in_r²SCAN_e": 2.13, "against": "the line of B in the perfect crystal", "no_value": {"r²SCAN": "With the core hole, the far atoms feel about half of the usual charge or less, by a rough test of ours. So unless a filled defect level is only polarised, the valence band may have given the defect much of an electron, leaving a hole spread over the cell, whose energy this cell can't give."}}, {"line": "N 1s", "atom": "N10", "which": "of the N at and around the defect, the one with the largest initial-state shift, which is on or near a site of its own, 2.5 Å from the nearest part of the defect", "neighbours_in_r²SCAN": "3 B at 1.43 to 1.46 Å", "Bader_charge_in_r²SCAN_e": -2.18, "against": "the line of N in the perfect crystal", "note": "With the hole the lowest empty level lies only 0.20 eV in PBEsol above the highest filled one, at this k-point, and the far atoms feel only part of the charge that they do of a hole in the perfect crystal (62% in r²SCAN and 63% in PBEsol). So some charge may have fallen towards that hole, or another final state may lie close by, and this shift is less sure.", "shift_eV": {"r²SCAN": 0.63, "HSE06": 0.8, "PBEsol": 0.56}, "agreement_between_methods": "The three methods agree on the sign. They span 0.24 eV, or 36% of their mean size.", "parts_in_r²SCAN_eV": {"initial_state": 0.96, "screening": -0.33}, "alignment_and_images_included_in_r²SCAN_eV": 0.63, "reference_sites_in_r²SCAN": [{"neighbours": "3 B at 1.45 Å", "Bader_charge_e": -2.22}]}], "structure_in_r²SCAN": {"shape": "One C lies on a 3-fold site of N, with 3 B at 1.53 Å.", "largest_force_eV_per_Å": 0.03, "triplet_above_the_closed_shell_at_this_structure_and_k_point_eV": 0.24, "nearest_and_most_shifted_atoms": {"columns": "atom, x, y and z (Å from the defect's middle), Bader charge (e), and initial-state shift (eV; B 1s, C 1s and N 1s) from its own site in the perfect crystal, or for one of the defect's own atoms from its reference", "rows": ["C1 0.000 0.000 0.000 -1.85 +5.51", "B2 -1.321 0.763 -0.006 +2.13 +0.24", "B3 0.000 -1.526 -0.003 +2.13 +0.25", "B4 1.322 0.762 0.000 +2.13 +0.24", "N5 1.277 2.192 -0.004 -2.18 +0.92", "N6 -1.262 -2.200 -0.009 -2.18 +0.92", "N7 -1.276 2.193 -0.008 -2.18 +0.91", "N8 1.263 -2.200 -0.005 -2.18 +0.91", "N9 -2.538 0.009 -0.011 -2.18 +0.95", "N10 2.538 0.009 -0.003 -2.18 +0.96", "B11 0.001 2.899 -0.007 +2.22 +0.93", "B12 -2.513 -1.450 -0.012 +2.22 +0.95", "B13 2.514 -1.450 -0.006 +2.22 +0.94", "B14 0.014 -0.022 3.261 +2.22 +0.65", "B15 0.014 -0.023 -3.277 +2.22 +0.64", "N16 -1.239 0.701 3.260 -2.21 +0.65"]}, "references": {"C_N(-1)": "One C lies on a 3-fold site of N, with 3 B at 1.46 Å."}, "primitive_cell_Å": ["2.5040 0.0000 0.0000", "-1.2520 2.1685 0.0000", "0.0000 0.0000 6.6610"], "supercell_matrix": [[-2, 3, -1], [-2, 3, 1], [5, 3, -1]], "nearest_image_Å": 12.8}, "run_times": ["r²SCAN relaxation in VASP, with core levels and a triplet's single point, 2 runs (168 atoms): 270 to 370 s each on 16 vCPUs (AMD EPYC).", "r²SCAN relaxation of the perfect cell in VASP, with core levels (168 atoms): 107 s on 16 vCPUs (AMD EPYC).", "r²SCAN single point in VASP, and its Bader charges in critic2, 3 runs (168 atoms): 149 to 213 s each on 16 vCPUs (AMD EPYC).", "r²SCAN single points without a core hole and with each, in VASP, from a semilocal warm-up, 4 runs (168 atoms): 318 to 498 s each on 16 vCPUs (AMD EPYC, Intel Xeon).", "HSE06 single point without a core hole, in VASP, from a semilocal warm-up, 2 runs (168 atoms): 322 to 569 s each on 16 vCPUs (Intel Xeon).", "HSE06 single point with a core hole, in VASP, from a semilocal warm-up, 2 runs (168 atoms): 460 to 570 s each on 16 vCPUs (AMD EPYC).", "PBEsol single points without a core hole and with each, in VASP, from a semilocal warm-up, 2 runs (168 atoms): 134 to 183 s each on 16 vCPUs (AMD EPYC).", "PBEsol single point without a core hole, in VASP, from a semilocal warm-up (168 atoms): 57 s on 16 vCPUs (AMD EPYC)."]}